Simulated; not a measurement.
{"formula": "Mg2MnBr6", "space_group": "P-31m", "property": "effective masses", "method": {"name": "r²SCAN+U+rVV10 without spin–orbit coupling or phonons, as the bare bands' conductivity masses, averaged over each edge's carriers at 300 K", "program": "The DFT code and BoltzTraP2 26.3.1"}, "notes": ["A carrier's mass is the harmonic mean over directions.", "The distance to the next band is the least at one k-point, among the states within 0.1 eV of the edge.", "The moments are held in their order, which a real crystal may have lost at 300 K. Another order, even of nearly the same energy, can halve or double a heavy mass.", "Values are capped at 50 mₑ. A heavier mass is only rough, and the interpolation's noise can make it far too light.", "These masses can depend strongly on the U, and with the same U two codes differed by a quarter in one of our tests. Real carriers in such a crystal may hop as small polarons, which are left out.", "The remaining notes are on the crystal's structure and ground state.", "In our tests on five chlorides and bromides, the gap in r²SCAN with a U was up to 1.5 eV too narrow.", "r²SCAN+U+rVV10 can choose the wrong magnetic order, or give one to a crystal that really has none."], "caution": "Some of these results are doubtful; see the notes after them.", "structure": {"cell": {"a": 6.649, "c": 6.258}, "sites": [["Mg", "2c", "1/3", "2/3", 0], ["Mn", "1a", 0, 0, 0], ["Br", "6k", 0.336, 0, 0.2406]], "relaxed_in": "r²SCAN+U+rVV10 (U = 1.7 eV on Mn)", "starting_structure": "a calculated one from the Alexandria database"}, "values": {"electron_mass_mₑ": 3.6, "electron_masses_by_direction_mₑ": {"in the ab plane": 2.4, "along c": "over 50"}, "electron_density_of_states_mass_mₑ": 9.7, "effective_density_of_conduction_states_at_300_K_per_cm3": 7.6e+20, "distance_to_the_next_conduction_band_of_its_spin_eV": 0.0, "hole_mass_mₑ": 9.1, "hole_masses_by_direction_mₑ": {"in the ab plane": 6.5, "along c": 42}, "hole_density_of_states_mass_mₑ": 20, "effective_density_of_valence_states_at_300_K_per_cm3": 2.3e+21, "distance_to_the_next_valence_band_of_its_spin_eV": 0.0}, "ground_state": {"method": "r²SCAN+U+rVV10", "program": "dft", "energy_above_hull_meV_per_atom": 0, "magnetic_order": "antiferromagnetic"}, "notes_on_the_results": {"notes": ["Electrons: 2.43 mₑ in the ab plane and over 660 along c, with a harmonic mean of 3.63. Their density-of-states mass, with all bands and valleys, is 9.73 mₑ. At the edge's own wavevector, the next band of its spin lies 0.20 eV higher. Among the states within 0.1 eV of the edge, that vertical distance falls to zero.", "The magnetic cell is twice as large as the crystal's primitive cell. That folds the bands, so the next band can be the same one, brought from another wavevector."], "on_the_method": {"known_error": "We have no test on magnets or on bands as narrow as its electrons' and holes', whose masses depend strongly on the functional and the U, and whose real carriers often hop as small polarons."}}, "run_times": {"this_property": ["r²SCAN+U+rVV10 single point with band energies, 6 runs (18 atoms, 96 k-points, spin-polarised): from 10 s (bands at 24 k-points) to 1.8 min (bands at 320 k-points) on 16 vCPUs (Intel Xeon), summing to 5.5 min.", "BoltzTraP2, band interpolation and Boltzmann transport (18 atoms, 14 bands, 192 irreducible k-points): 4 s on 4 vCPUs (Intel Xeon).", "Together these used 88 vCPU-minutes."]}}